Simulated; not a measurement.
{"formula": "Rb3Ac3HfO8", "space_group": "R-3m", "property": "Bader charges", "method": {"name": "r²SCAN, with Bader's analysis of the density", "program": "our DFT code", "known_error": "In our tests on over 100 crystals, our DFT code's and VASP's mean charges of an element differed by 0.01 e in the median, and by about 0.3 e at most, in perchlorates, where our DFT code's match a calculation with all the electrons."}, "notes": ["A Bader charge is not an oxidation state: in a salt it's usually smaller, and in an alloy it also counts how the atoms share the space.", "Our own script averages the atoms' charges, and gives any maximum of the density on a bond between two like atoms of a non-metal or metalloid to those atoms.", "The values leave out spin–orbit coupling.", "The remaining notes are on the crystal's structure and ground state.", "The gap in r²SCAN is typically 20 to 30% too narrow, by our tests.", "With spin–orbit coupling a gap in r²SCAN is usually too narrow, so it needn't be nearer the real one than the gap without."], "values": {"mean_charges_e": {"Rb": 0.83, "Ac": 2.19, "Hf": 2.64, "O": -1.46}, "mean_basin_volumes_Å3": {"Rb": 26.2, "Ac": 23.4, "Hf": 10.7, "O": 17.7}}, "structure": {"cell": {"a": 7.421, "c": 19.809}, "sites": [["Rb", "9d", 0.5, 0, 0.5], ["Ac", "9e", 0.5, 0, 0], ["Hf", "3a", 0, 0, 0], ["O", "6c", 0, 0, 0.2707], ["O", "18h", 0.1433, 0.8567, 0.0557]], "relaxed_in": "r²SCAN", "starting_structure": "a calculated one from the Alexandria database"}, "ground_state": {"method": "r²SCAN", "program": "our DFT code", "energy_above_hull_meV_per_atom": 69, "magnetic_order": "none"}, "notes_on_the_results": {"notes": ["The basins leave out 4% of the cell, where the density is under 0.001 electrons per bohr³."]}, "run_times": {"this_property": ["Our DFT code, r²SCAN single point with Bader charges (15 atoms, 5×5×5 k-mesh): 43 s on 4 vCPUs (Intel Xeon)."]}}